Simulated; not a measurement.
{"property": "capture of carriers at a defect's level", "host": "Hf₀.₅Zr₀.₅O₂ in hafnia's polar orthorhombic form, with Hf and Zr in alternate (001) planes", "formula": "HfZrO4", "space_group": "Pc", "defect": "Al on a site of Zr next to Ta on a site of Hf", "symbol": "Al_Zr–Ta_Hf", "level": "(-1/-2)", "series": ["Capture at the levels of Al_Zr–Ta_Hf in Hf₀.₅Zr₀.₅O₂ in hafnia's polar orthorhombic form, with Hf and Zr in alternate (001) planes", "Capture at the (-1/-2) level of Al_Zr in Hf₀.₅Zr₀.₅O₂ in hafnia's polar orthorhombic form, with Hf and Zr in alternate (001) planes, alone and with a neighbouring defect", "Capture at the (-1/-2) level of Ta_Hf in Hf₀.₅Zr₀.₅O₂ in hafnia's polar orthorhombic form, with Hf and Zr in alternate (001) planes, alone and with a neighbouring defect"], "method": "Every value is calculated by DFT, and not measured, in our plane-wave PAW DFT code. Each is under its method's name: the screened hybrid HSE06; DD-r²SCAN, which is r²SCAN with a share of 1/ε∞ = 0.205 of unscreened exact exchange; the middle-range hybrid HISS; or plain r²SCAN, whose gap is too narrow. The cell has 144 sites, on r²SCAN's lattice, with one mean-value k-point and smooth cutoffs centred on 510 eV (HSE06 and HISS) and 540 eV (DD-r²SCAN and r²SCAN). Each charge's start came from a search of many sites, shapes and spins in r²SCAN and HSE06, on an earlier build. HSE06 relaxed those starts. To find two states that a downhill path joins, one charge's structure is then given the other charge and relaxed. Each method relaxed both states at those spins, and followed each along the line through the minima, with closed shells kept unpolarised. Lower electronic states were searched for at both minima's structures, and not at the other points. The points take a looser SCF tolerance than the default, which moved a test's energy by under 0.2 meV. Where the carrier leaves its orbital on the defect, the difference of the two curves is extended as a straight line. Levels have Kumagai and Oba's correction (Phys. Rev. B 89, 195205), and count from that method's own band edges. The ions beyond the cell are added, as a second vibration that a point charge displaces, to the relaxation energies, Huang–Rhys factors, light, barriers and cross-sections. Cross-sections follow Alkauskas, Yan and Van de Walle (Phys. Rev. B 90, 075202), on each method's anharmonic curves. All take HSE06's electron–phonon coupling with the bands within 26 meV of the edge, uncorrected for the cell's charge, and a point charge's Sommerfeld factor at HSE06's harmonic mean mass. That analysis is by our own code. There is no spin–orbit coupling, dispersion term, vibrational entropy or narrowing of the gap by vibrations.", "lab_check": {"result": "This kind missed most of the marks that were set before it was compared with measurements. Only its levels passed. The figures are HSE06's, mostly for Si, Ge and GaN, and no gate oxide or silicon nitride was checked.", "levels": "Passed in HSE06 and DD-r²SCAN, and missed in the other two. 55 of 57 were found, and missed by 0.13 eV on average (10% of the gap), and by up to 0.67. DD-r²SCAN's missed by 0.13, HISS's by 0.18 and r²SCAN's by 0.28. Differences within a host missed by 0.14 eV, which is 90% of their mean size, though those over 0.2 eV had the right sign in 93% of pairs. The only three in oxides (Ga₂O₃ and ZnO) were all about 0.4 eV too shallow (34 to 71% of their depth). HSE06's gaps of GaN and AlN are 8% too narrow, and the other hybrids' 5 to 16% too wide. Oxides' gaps may be further off.", "relaxation_energies": "Missed. 20 were too large by 0.17 eV on average (53% of the measured mean), as an offset and not a factor, and the other hybrids' were larger still. In GaN about 0.07 eV of that comes from how the measured ones are defined. Changes within a host were good to 28%, and those over 0.1 eV had the right sign in 96% of pairs. Ten phonon energies were 37% too low, largely as they leave out the ions beyond the cell.", "light": "Missed. All 16 energies were too low, by 0.45 eV on average (17%; DD-r²SCAN's missed by 12% and HISS's by 11%) and by up to 1.3 in ZnO, though changes over 0.2 eV within a host all had the right sign. Ten widths in GaN were within 11% on average, but their order was unreliable.", "cross_sections": "Missed badly. 30 of 44 got a value. The 16 that release under three times their relaxation energy were off by a median factor of 10, and by up to 10⁵. The other 14 were off by a median factor of about 6,000, and by up to 10¹⁰ or more, nearly all too low, as were all 7 at attractive centres.", "barriers": "Missed. The cross-sections' own had a value for only 11, which missed by 0.02 eV on average, or as much as their size. Of the 16 classical barriers on the curves, 8 were under 0.1 eV, and the rest were 0.12 to 2.3 eV. So a high barrier or a small cross-section here doesn't show that the real capture is slow."}, "known_error": "A random sample, of 69 levels of 25 defects, was repeated in HSE06 in a cell about twice as large, at one k-point. In gaps over 2 eV the levels moved by 0.3% of the gap on average, the relaxation energies by 1.5% of their mean and the barriers by 5% of theirs. In narrower gaps those were 1.3%, 7% and 27%, the last mostly in a few cases. Cross-sections typically moved under twofold, but at worst by over 10⁵ (in Ge). By the later, fuller set of those repeats, about one in nine distances between the minima, and one in seven Huang–Rhys factors, moved by 10% or more. Searching 26 crossings in all coordinates changed their barriers by about 20% of their mean, and lowered 5 by over 0.1 eV. In a small cell, VASP's HSE06 repeated 172 sums of the two relaxation energies to 0.3% of their mean in the wider gaps, and to 0.5% in the narrower. In one more it ended in another electronic state, and was 55% higher. A barrier that rests on an extended curve is rough. Searching 61 defects again, with three times the random moves, found a lower state at 7 of their 183 stable charges (4%).", "definitions": "Q is the mass-weighted distance along the straight line from the higher charge's minimum (x = 0) to the lower's (x = 1). A charge's relaxation energy is its energy at the other's structure above its own minimum. Its phonon energy is from the cell's curvature along Q about that minimum, and its Huang–Rhys factor counts the phonons in its relaxation. A barrier on the curves is the least classical energy at which the two states meet, with the carrier at its band's edge. Tunnelling or a crossing off the line can make a real activation energy far lower, and a repulsive centre's field adds to it. Marcus's is (released − λ)²/4λ, for the mean relaxation energy λ, where the two are within twofold. A capture is inverted if it releases more than the final charge's relaxation energy. Light's energies are vertical ones, between the level and that band's edge. They're given where they lie in the gap and both charges keep the carrier on the defect, and don't show that it glows. A width is at half height, for a Gaussian. It takes one vibration along the line for all those in the cell, and so is narrower than they would give wherever soft and stiff ones both take part. A cross-section is for direct capture by many phonons alone, into one final structure, and is the coefficient over √(3kT/m), with the density-of-states mass. It leaves out capture through excited or hydrogen-like states, other vibrations, Auger capture and light, so a real one can be far larger. The carrier is taken to be in its band, though many oxides trap holes by themselves. A host's atom between the sites, with an empty site beside it, has sometimes just swung aside by about 1 Å, with its bonds whole. A small v is a vacancy.", "notes_with_values_in_HSE06_unless_they_name_another_method": ["In this host HSE06 traps a hole with no defect, about 0.35 eV from its band's edge. So a defect binds one only by as much as its level is deeper than that.", "Some of these results are doubtful; see the notes after them."], "band_gap_eV": {"HSE06": 5.62, "DD-r²SCAN": 6.33, "HISS": 6.49, "r²SCAN": 4.47}, "level_above_valence_band_eV": {"HSE06": 5.12, "DD-r²SCAN": 5.58, "HISS": 5.95, "r²SCAN": 4.29}, "distance_between_the_minima_u½Å": {"HSE06": 4.68, "DD-r²SCAN": 4.74, "HISS": 4.99, "r²SCAN": 4.5}, "longest_move_of_an_atom_Å": {"HSE06": 0.28, "DD-r²SCAN": 0.29, "HISS": 0.3, "r²SCAN": 0.27}, "part_of_each_relaxation_energy_from_ions_beyond_the_cell_eV": 0.29, "states": [{"charge": -1, "net_spin_μB": 1, "structure_in_HSE06": "One Al lies 0.31 Å from a 7-fold site of Zr, with 6 O at 1.90 to 2.05 Å. One Ta lies on a 7-fold site of Hf, with 7 O at 1.98 to 2.48 Å. Those two atoms are 3.65 Å apart.", "relaxation_energy_eV": {"HSE06": 1.19, "DD-r²SCAN": 1.26, "HISS": 1.41, "r²SCAN": 1.03}, "phonon_energy_meV": {"HSE06": 20, "DD-r²SCAN": 21, "HISS": 22, "r²SCAN": 18}, "Huang_Rhys_factor": {"HSE06": 49.0, "DD-r²SCAN": 51.0, "HISS": 55.0, "r²SCAN": 45.0}}, {"charge": -2, "net_spin_μB": 0, "structure_in_HSE06": "One Al lies 0.35 Å from a 7-fold site of Zr, with 6 O at 1.90 to 2.03 Å. One Ta lies 0.46 Å from a 7-fold site of Hf, with 6 O at 1.97 to 2.19 Å and 1 Zr at 2.89 Å. Those two atoms are 3.64 Å apart.", "relaxation_is_a_rough_one_from_an_extended_curve_in": "r²SCAN", "relaxation_energy_eV": {"HSE06": 1.15, "DD-r²SCAN": 1.24, "HISS": 1.33, "r²SCAN": 0.91}, "phonon_energy_meV": {"HSE06": 25, "DD-r²SCAN": 26, "HISS": 26, "r²SCAN": 23}, "Huang_Rhys_factor": {"HSE06": 38.0, "DD-r²SCAN": 40.0, "HISS": 43.0, "r²SCAN": 31.0}}], "electron_capture": {"reaction": "Al_Zr–Ta_Hf(-1) + e⁻ → Al_Zr–Ta_Hf(-2)", "centre": "repulsive", "energy_released_eV": {"HSE06": 0.5, "DD-r²SCAN": 0.75, "HISS": 0.54, "r²SCAN": 0.18}, "barrier_on_the_curves_eV": {"DD-r²SCAN": 0.08}, "Marcus's_barrier_eV": {"HSE06": 0.1, "DD-r²SCAN": 0.05, "HISS": 0.12, "r²SCAN": 0.16}, "absorbed_light_that_frees_the_carrier_eV": {"HSE06": 1.69, "DD-r²SCAN": 2.01, "HISS": 1.95, "r²SCAN": 1.21}, "direct_multiphonon_cross_section_at_300_K_cm²": {"HSE06": 6.4e-19, "DD-r²SCAN": 6.1e-18, "HISS": 1e-19, "r²SCAN": 6.7e-20}, "its_range_among_the_hybrids_in_decades": 1.8, "in_HSE06": {"coupling_eV_per_u½Å": 0.01, "coupling_taken_at": "Al_Zr–Ta_Hf(-2)", "Sommerfeld_factor_at_300_K": 0.015, "coefficient_at_300_K_cm³_per_s": 5.6e-12, "cross_section_cm²": {"150 K": 1.3e-20, "450 K": 3.4e-18}, "its_activation_energy_near_300_K_eV": 0.12}}, "hole_capture": {"reaction": "Al_Zr–Ta_Hf(-2) + h⁺ → Al_Zr–Ta_Hf(-1)", "centre": "attractive", "energy_released_eV": {"HSE06": 5.12, "DD-r²SCAN": 5.58, "HISS": 5.95, "r²SCAN": 4.29}, "barrier_on_the_curves_eV": {"HSE06": "over 2.5", "DD-r²SCAN": "over 2.5", "HISS": "over 2.5", "r²SCAN": "over 2.5"}, "Marcus's_barrier_eV": {"HSE06": "over 2.5", "DD-r²SCAN": "over 2.5", "HISS": "over 2.5", "r²SCAN": "over 2.5"}, "emitted_light_eV": {"HSE06": 3.93, "DD-r²SCAN": 4.32, "HISS": 4.55, "r²SCAN": 3.26}, "its_width_at_0_K_eV": {"HSE06": 0.48, "DD-r²SCAN": 0.48, "HISS": 0.49, "r²SCAN": 0.46}, "doubts_on_the_cross_section": "In HSE06 the capture releases over three times its relaxation energy, where one vibration gives far too little, and other routes usually take over. The coupling along the line is very weak, as it is where symmetry forbids it, so other vibrations, or a band just past the edge, may carry the capture. An attractive centre often captures much faster through its hydrogen-like states.", "direct_multiphonon_cross_section_at_300_K_cm²": {"HSE06": "under 1e-24", "DD-r²SCAN": "under 1e-24", "HISS": "under 1e-24", "r²SCAN": "under 1e-24"}, "in_HSE06": {"coupling_eV_per_u½Å": 0.0002, "coupling_taken_at": "Al_Zr–Ta_Hf(-2)", "Sommerfeld_factor_at_300_K": 18.0}}, "agreement_between_methods": {"the_level_lies": {"in the gap's upper half": "HSE06, DD-r²SCAN, HISS and r²SCAN"}, "the_lower_barrier_on_the_curves_is": {"the electron's": "HSE06, DD-r²SCAN, HISS and r²SCAN"}, "the_electron's_capture_is": {"not inverted": "HSE06, DD-r²SCAN, HISS and r²SCAN"}, "the_hole's_capture_is": {"inverted": "HSE06, DD-r²SCAN, HISS and r²SCAN"}, "range_of_λ_among_the_hybrids_as_percent_of_its_mean": 16}, "atoms_in_HSE06": {"orbital_that_takes_the_carrier": "By Löwdin's projections at x = 0.5 and one k-point, which can make like atoms differ, it has 51% on Ta1 (mostly d) and 19% on Zr1 (mostly d), and 5% on the half of the atoms that is furthest from the defect.", "bonds_and_near_distances_that_change_most_Å_from_-1_to_-2": ["O12–Ta1 2.479 → 2.946", "Zr1–Ta1 3.266 → 2.890", "O9–Zr3 3.109 → 2.889", "Zr1–O13 2.130 → 2.249", "Zr2–O11 2.235 → 2.118", "O3–Al1 2.033 → 1.927"], "columns": "atom | place at x = 0, in Å from the defect's middle | move to x = 1, in Å | moments at x = 0 and 1, in μB | Bader charges likewise", "nearest_atoms": ["Al1 | -0.32 1.25 1.29 | -0.02 0.02 0.05 | 0.00 0.00 | 2.59 2.59", "Ta1 | 0.32 -1.25 -1.29 | 0.25 0.03 0.13 | 0.70 0.00 | 2.69 2.40", "O1 | -0.67 0.30 2.89 | -0.02 0.02 0.06 | 0.00 0.00 | -1.48 -1.48", "O2 | -1.85 0.34 0.47 | -0.04 0.03 0.05 | 0.00 0.00 | -1.44 -1.43", "O3 | 0.72 -0.23 0.36 | -0.06 0.09 0.13 | 0.00 0.00 | -1.41 -1.42", "O4 | 1.16 2.25 2.21 | -0.02 0.03 0.00 | 0.00 0.00 | -1.47 -1.47", "O5 | -0.97 2.55 -0.09 | -0.01 0.02 0.02 | 0.00 0.00 | -1.47 -1.47", "O6 | -0.64 0.27 -2.20 | 0.05 -0.02 0.10 | 0.03 0.00 | -1.36 -1.37", "O7 | -1.38 2.62 2.37 | -0.01 0.00 0.01 | 0.00 0.00 | -1.44 -1.45", "O8 | -1.12 -2.33 -0.15 | 0.03 0.03 -0.06 | 0.03 0.00 | -1.38 -1.39", "O9 | 1.95 -0.27 -2.22 | -0.04 0.11 -0.13 | 0.03 0.00 | -1.37 -1.37", "O10 | 1.24 -2.63 -2.62 | 0.03 0.03 0.02 | 0.01 0.00 | -1.38 -1.40", "O11 | 1.49 -2.71 -0.10 | -0.08 -0.14 0.03 | 0.03 0.00 | -1.39 -1.38", "O12 | -1.37 -2.39 -2.70 | -0.12 -0.13 -0.12 | 0.01 0.00 | -1.37 -1.34", "Zr1 | 2.52 -1.31 1.12 | -0.07 0.02 -0.09 | 0.03 0.00 | 2.72 2.44", "Zr2 | -0.10 -3.72 1.11 | -0.03 -0.01 -0.01 | 0.01 0.00 | 2.73 2.72", "Zr3 | -0.08 1.32 -3.97 | 0.01 -0.06 0.06 | 0.02 0.00 | 2.73 2.73", "O13 | 3.90 -2.36 2.36 | 0.02 -0.01 -0.01 | 0.00 0.00 | -1.39 -1.40"]}, "curves_in_HSE06": {"columns": "x | Q in u½Å | the cell's energy in eV above its own minimum, of Al_Zr–Ta_Hf(-1) | of Al_Zr–Ta_Hf(-2). Brackets mark a point that the curve leaves out, as one charge's electrons are changing their state there or before it, and a dash one that wasn't obtained.", "points": ["-1.23 | -5.74 | 2.649 | –", "-0.96 | -4.47 | 1.438 | –", "-0.67 | -3.15 | 0.636 | (1.653)", "-0.41 | -1.90 | 0.206 | (1.258)", "0.00 | 0.00 | 0.000 | 0.862", "0.25 | 1.17 | 0.056 | 0.597", "0.50 | 2.34 | 0.208 | 0.319", "0.75 | 3.51 | 0.474 | 0.093", "1.00 | 4.68 | 0.906 | 0.000", "1.32 | 6.17 | 1.778 | 0.193", "1.55 | 7.26 | 2.689 | 0.625", "1.80 | 8.43 | 3.961 | 1.422", "2.05 | 9.61 | 5.575 | 2.622"]}, "repeats": {"HSE06_in_96_sites_at_one_k_point": {"level_above_valence_band_eV": 5.1, "distance_u½Å": 4.54, "relaxation_energies_eV": [1.19, 1.18], "barriers_eV": {"electron": 0.13, "hole": "over 2.5"}, "sum_of_that_cell's_own_two_relaxation_energies_at_those_structures_eV": {"HSE06 in our DFT code": 1.72, "HSE06 in VASP 6.6.1, at 600 eV": 1.718}}}, "host_crystal": {"primitive_cell_Å": ["0.0000 5.0511 0.0000", "-0.0077 0.0000 5.0781", "5.2654 0.0000 -0.0080"], "supercell_matrix": [[-2, 1, -1], [1, -2, -1], [-1, -2, 1]], "nearest_image_Å": 12.5, "means_over_directions_in_r²SCAN": {"optical_permittivity": 4.88, "static_permittivity": 23.6, "mean_longitudinal_optical_phonon_meV": 83}, "masses_of_one_band_and_valley_in_HSE06": {"electron": {"density_of_states": 1.8, "harmonic_mean": 1.8}, "hole": {"density_of_states": 2.5, "harmonic_mean": 1.7}}}, "notes_on_the_results": {"notes_with_values_in_HSE06_unless_they_name_another_method": ["This Al_Zr–Ta_Hf(-1) lies 0.05 eV above the lowest that was found at that charge. The level between the two charges' lowest states is at 5.17 eV from the valence band's edge.", "At the other charge's structure Al_Zr–Ta_Hf(-2) has a lower electronic state than the one whose values are given: by 0.23 eV in HSE06 (net spin 2 μB), 0.36 eV in DD-r²SCAN (net spin 2 μB) and 0.44 eV in HISS (net spin 2 μB)."]}, "run_times": ["HSE06 relaxation and search for lower electronic states in our DFT code, 3 runs (144 atoms): 33 to 49 s each on one H100.", "HSE06 in our DFT code: both charges' relaxations, the points of both curves, and the searches for lower electronic states, 2 runs (96 to 144 atoms): 185 to 336 s each on one H100.", "HSE06 relaxation of the perfect supercell, and band edges in the primitive cell, in our DFT code, 2 runs (96 to 144 atoms): 12 to 24 s each on one H200.", "HSE06 electron–phonon couplings with the band edges in our DFT code (144 atoms): 66 s on one H100.", "DD-r²SCAN in our DFT code: both charges' relaxations, the points of both curves, and the searches for lower electronic states (144 atoms): 438 s on one H100.", "DD-r²SCAN relaxation of the perfect supercell, and band edges in the primitive cell, in our DFT code (144 atoms): 24 s on one H200.", "HISS in our DFT code: both charges' relaxations, the points of both curves, and the searches for lower electronic states (144 atoms): 406 s on one H100.", "HISS relaxation of the perfect supercell, and band edges in the primitive cell, in our DFT code (144 atoms): 34 s on one H200.", "r²SCAN in our DFT code: both charges' relaxations, the points of both curves, and the searches for lower electronic states (144 atoms): 1,165 s on 32 vCPUs (Intel Xeon 6975P-C).", "r²SCAN relaxation of the perfect supercell, and band edges in the primitive cell, in our DFT code (144 atoms): 17 s on 32 vCPUs (AMD EPYC)."]}